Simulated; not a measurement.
{"formula": "In3AsTeSe2", "space_group": "Cm", "property": "orbital make-up of the electronic states", "method": {"name": "r²SCAN+rVV10, with Löwdin's projections of the states", "program": "our DFT code", "known_error": "In our tests on 61 crystals, our DFT code and VASP agreed within 0.05 eV on a centre and 1 point on a share nine times in ten, but another choice of orbitals often changes a share by 10 to 60% of itself, and typically moves a centre by 0.1 eV, or by 0.3 for an early metal's d and 0.7 for a metal's p."}, "notes": ["Our DFT code projects the states on free atoms' orbitals, made orthogonal by Löwdin's method, and our own script averages over energy, so counts and shares are approximate.", "A shell's centre is the mean energy of the middle 80% of its filled states, over all its element's atoms, and its marks are the means around their 10% and 90% points. Its count includes its share of the bonds, so a formally empty shell has one too.", "Energies are from the valence-band top, and states are counted down to −17 eV. A shell may have gaps between its marks, so its centre is a mean and needn't be a level. Weight in a distant band can pull a mark far out, and the centre too.", "The shares of the highest filled and the lowest empty state are means over any states that are degenerate with them. Those within 0.3 eV can differ, since a flatter band nearby can outweigh that state.", "The rest of the states lies in shells that aren't named, such as most elements' outer s, or in no orbital, as between the atoms.", "These states are calculated without spin–orbit coupling, which would split In 5p, Se 4p and Te 5p.", "The remaining notes are on the crystal's structure and ground state.", "Without spin–orbit coupling, a narrow gap in r²SCAN+rVV10 of a compound of Sb, Te, Hg or Tl can be too wide as well as too narrow."], "structure": {"cell": {"a": 13.888, "b": 4.24, "c": 7.481, "beta": 99.71}, "sites": [["In", "2a", 0, 0, 0], ["In", "2a", 0.2327, 0, 0.7731], ["In", "2a", 0.4925, 0, 0.5147], ["As", "2a", 0.4253, 0, 0.8196], ["Te", "2a", 0.9032, 0, 0.3054], ["Se", "2a", 0.1843, 0, 0.0843], ["Se", "2a", 0.683, 0, 0.5559]], "relaxed_in": "r²SCAN+rVV10", "starting_structure": "a calculated one, made by putting other elements into a structure from the Materials Project or the Crystallography Open Database and relaxing it with the learned potential PET-OMat"}, "values": {"filled_shells": {"In 5s": {"electrons_per_atom": 1.1, "centre_eV": -6.04, "lower_mark_eV": -11.8, "upper_mark_eV": -3.7}, "In 5p": {"electrons_per_atom": 1.6, "centre_eV": null, "lower_mark_eV": null, "upper_mark_eV": -1.4}, "As 4s": {"electrons_per_atom": 1.5, "centre_eV": -10.69, "lower_mark_eV": -12.5, "upper_mark_eV": -7.2}, "As 4p": {"electrons_per_atom": 3.8, "centre_eV": -2.65, "lower_mark_eV": -5.7, "upper_mark_eV": -1.0}, "Te 5s": {"electrons_per_atom": 1.7, "centre_eV": -10.93, "lower_mark_eV": -12.0, "upper_mark_eV": -6.7}, "Te 5p": {"electrons_per_atom": 4.2, "centre_eV": -2.46, "lower_mark_eV": -5.3, "upper_mark_eV": -1.0}, "Se 4p": {"electrons_per_atom": 4.5, "centre_eV": -2.38, "lower_mark_eV": -5.1, "upper_mark_eV": -0.6}}, "shares_within_0.3_eV_of_the_valence_band_top_percent": {"Se 4p": 80, "As 4p": 12, "Te 5p": 4, "In 5p": 2, "the rest": 1}, "shares_within_0.3_eV_of_the_conduction_band_bottom_percent": {"In 5s": 43, "Se 4p": 21, "Te 5p": 10, "As 4s": 8, "In 5p": 5, "Te 5s": 3, "As 4p": 2, "the rest": 8}, "shares_of_the_highest_filled_state_percent": {"Se 4p": 76, "As 4p": 16, "Te 5p": 6, "In 5p": 1, "the rest": 1}, "shares_of_the_lowest_empty_state_percent": {"In 5s": 49, "Se 4p": 17, "Te 5p": 11, "As 4s": 10, "Te 5s": 4, "In 5p": 2, "the rest": 8}}, "ground_state": {"method": "r²SCAN+rVV10", "program": "our DFT code", "energy_above_hull_meV_per_atom": 22, "magnetic_order": "none"}, "notes_on_the_results": {"notes": ["Part of In 5p lies far down, among the s bands, which pull its lower mark down to −12.0 eV, and can pull its centre too, which comes out at −4.61 eV, so neither is given as a value."]}, "run_times": {"this_property": ["Our DFT code, r²SCAN+rVV10 single point with density of states (7 atoms, 196 k-points, 1,568-point k-mesh for the density of states): 54 s on 16 vCPUs (AMD EPYC)."]}}